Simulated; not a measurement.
{"formula": "Ba3CrN4", "space_group": "Pnma", "property": "orbital make-up of the electronic states", "method": {"name": "r²SCAN, with Löwdin's projections of the states", "program": "our DFT code", "known_error": "In our tests on 61 crystals, our DFT code and VASP agreed within 0.05 eV on a centre and 1 point on a share nine times in ten, but another choice of orbitals often changes a share by 10 to 60% of itself, and typically moves a centre by 0.1 eV, or by 0.3 for an early metal's d and 0.7 for a metal's p."}, "notes": ["Our DFT code projects the states on free atoms' orbitals, made orthogonal by Löwdin's method, and our own script averages over energy, so counts and shares are approximate.", "A shell's centre is the mean energy of the middle 80% of its filled states, over all its element's atoms, and its marks are the means around their 10% and 90% points. Its count includes its share of the bonds, so a formally empty shell has one too.", "What a shell has below the lowest energy that is counted, as in the 2s bands of N, O and F, is left out, so its count can be short.", "Energies are from the valence-band top, and states are counted down to −12 eV, or −17 for Ba 5p. A shell may have gaps between its marks, so its centre is a mean and needn't be a level. Weight in a distant band can pull a mark far out, and the centre too.", "The shares of the highest filled and the lowest empty state are means over any states that are degenerate with them. Those within 0.3 eV can differ, since a flatter band nearby can outweigh that state.", "The rest of the states lies in shells that aren't named, such as most elements' outer s, or in no orbital, as between the atoms. Most metals' empty p shells aren't projected on, so their neighbours' counts and shares take in part of that weight.", "The empty d shell of Ba is projected on for the shares, and not for the counts.", "The d shell of Ba is wide enough to take in part of the neighbours' states, so its weight in the filled states can be too high.", "These states are calculated without spin–orbit coupling, which would split Ba 5p.", "The remaining notes are on the crystal's structure and ground state.", "The gap in r²SCAN is typically 20 to 30% too narrow, by our tests."], "values": {"filled_shells": {"Ba 5p": {"electrons_per_atom": 5.9, "centre_eV": -12.24, "lower_mark_eV": -13.9, "upper_mark_eV": -11.1}, "Cr 3d": {"electrons_per_atom": 4.4, "centre_eV": -3.02, "lower_mark_eV": -4.8, "upper_mark_eV": -2.6}, "N 2p": {"electrons_per_atom": 4.3, "centre_eV": -1.8, "lower_mark_eV": -3.2, "upper_mark_eV": -0.4}}, "shares_within_0.3_eV_of_the_valence_band_top_percent": {"N 2p": 86, "Ba 5d": 9, "Cr 3d": 1, "the rest": 5}, "shares_within_0.3_eV_of_the_conduction_band_bottom_percent": {"Cr 3d": 43, "Ba 5d": 35, "N 2p": 16, "the rest": 7}, "shares_of_the_highest_filled_state_percent": {"N 2p": 89, "Ba 5d": 5, "Cr 3d": 1, "the rest": 6}, "shares_of_the_lowest_empty_state_percent": {"Cr 3d": 50, "Ba 5d": 29, "N 2p": 14, "the rest": 7}}, "structure": {"cell": {"a": 7.75, "b": 9.554, "c": 7.903}, "sites": [["Ba", "4c", 0.1542, 0.25, 0.0813], ["Ba", "8d", 0.0493, 0.5451, 0.2829], ["Cr", "4c", 0.2212, 0.25, 0.516], ["N", "4c", 0.014, 0.25, 0.4343], ["N", "4c", 0.2083, 0.25, 0.7381], ["N", "8d", 0.1698, 0.5986, 0.9558]], "relaxed_in": "r²SCAN", "starting_structure": "a calculated one from the Alexandria database"}, "ground_state": {"method": "r²SCAN", "program": "our DFT code", "energy_above_hull_meV_per_atom": 27, "magnetic_order": "none"}, "notes_on_the_results": {"notes": ["The highest energy at which Ba 5p holds most of the states is −10.82 eV, and the next band begins 7.35 eV above that.", "The remaining notes are on the crystal's structure and ground state.", "The crystal lies 27 meV per atom above another structure of this formula, one built by analogy with a form of Sr₃CrN₄, in space group Pbca."]}, "run_times": {"this_property": ["Our DFT code, r²SCAN single point with density of states, 2 runs (32 atoms, 48 k-points, 294-point k-mesh for the density of states): 71 to 72 s each on 16 vCPUs (AMD EPYC).", "Of these, the runs added for the analysis of the shells (methods run: r²SCAN) used 19 vCPU-minutes.", "Of these, the runs added for the analysis of the band edges (methods run: r²SCAN) used 19 vCPU-minutes.", "A calculation may also rest on runs that weren't added for it."]}}